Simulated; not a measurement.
{"stack_from_the_bottom_up": "Mo(110) | Pd3Si-terminated Pd2Si(0001)", "subject": "The electrical resistance and the adhesion of a clean, sharp join of two conductors, as at the floor of a via in a chip's wiring.", "series": ["Sharp joins with Mo(110) (what changes is the other conductor, and with it the match of the lattices)", "Sharp joins with Pd3Si-terminated Pd2Si(0001) (what changes is the other conductor, and with it the match of the lattices)"], "method": {"structure": "Plane-wave PAW r²SCAN in our DFT code, at 0 K, with a smooth cutoff centred on 450 eV and no spin–orbit coupling. The slab has 235 atoms and 146 Å², with vacuum beyond it and a dipole correction. Its crystals share one plane lattice, at which each bulk was relaxed along the normal. Each lead's outer planes keep that bulk's spacing, and the upper ones move as one block. The rest was relaxed with 8 k-points in the plane and 0.2 eV of Gaussian smearing, without spin.", "search": "The learned potentials PET-MAD-XS and PET-MAD proposed forms, in 720 relaxations and short anneals. Those varied each crystal's translation and twin, and the number of each lead's atoms at its face (by whole formula units), which come from or go to its bulk. 2 of 2 independent searches ended within 0.01 J/m² of PET-MAD's lowest. r²SCAN relaxed 7 forms, and the lowest that kept both leads' crystals whole is given. The faces, their terminations and orientation, and the repeat were chosen, and not searched. The interfaces were kept sharp, so mixing and reaction weren't tried.", "resistance": "Landauer transmission at zero bias between two semi-infinite perfect crystals, from plane-wave PAW DFT in our DFT code, in r²SCAN, PBEsol and LAK (the meta-GGA of Lebeda, Aschebrock and Kümmel), all on one structure. The junction's potential comes from a slab of 448 atoms, with about 15 Å or more of each crystal, k-points that span 38 Å or more, a Gaussian smearing of 0.1 eV and no search for lower electronic states. Each crystal's potential comes from a bulk run of its own. The plane waves fade out smoothly around 450 eV in r²SCAN, 360 eV in PBEsol and 570 eV in LAK. The conductance per area, G, is averaged over the electrons' energies at 300 K, with the atoms at rest, and is summed over 34 inequivalent k-points in r²SCAN, on a fixed mesh of 8×8. With G₁ and G₂ the perfect crystals' ballistic conductances, the specific resistance is 1/G − (1/G₁ + 1/G₂)/2, a formula that takes the arriving electrons' directions to be randomised. 1 fΩ m² is 10⁻¹⁵ Ω m².", "adhesion": "The work of adhesion parts two materials. A bare lead is left with a perfect, pure face, for which any atoms come from or go to its bulk. Each half keeps the stack's plane lattice, and was shaken and relaxed by r²SCAN, with no search for reconstructions. The energies are single points with 12 k-points and 0.15 eV of smearing, extrapolated to none, each with a search for lower electronic states, which tries other magnetic orders in r²SCAN only. PBEsol and RPBE use r²SCAN's structures, scaled evenly to their own mean volume of the two leads."}, "checks_and_errors": {"resistance": "This method missed its lab check. On sharp joins of 27 pairs of elemental metals, the main method differed from the resistances measured in cold, mostly sputtered multilayers by a factor of 1.8 on average, with 16 too high, and several off by over threefold. A magnet counted by a quarter of the sum of its two spins' resistances. Without the 4 pairs that mix most in those samples the mean factor was 1.6. Where two pairs' measurements differ by over 75%, it ordered them rightly 83% of the time. Through a layer of h-BN it was many orders of magnitude under the one measurement, whose transferred sheet may not have been in clean contact. We found no usable measurement for a conducting liner, a residue or a compound's join. As a second code, SIESTA with TBtrans repeated 88 of our smaller junctions in PBEsol, on the same structures and by the same formula. Of those, 53 had a liner or residue, and 81 were drawn at random. It gave no result on 2 more. It hadn't finished 2 more. Our DFT code's whole resistance differed from SIESTA's by a median 1.9%, and by at most 17%.", "adhesion": "Works of adhesion missed our lab check, on 12 similar pairs, nearly all with Cu. Clean cells at 0 K differed from the measurements, most of which were made hot, by 99% of their size on average (10 too high).", "our_tests_of_these_stacks": "In 12 stacks, longer leads with refined k-points moved the resistance by under 4%, but by 9% through graphene. In eight, denser k-points moved the work by under 1%. Relaxing 4 Å more of each lead moved the work by up to 3%, and the resistance by up to 4% in six joins and by 5, 9 and 21% through three crystalline films. In 12 joins drawn at random, a search of twice the effort from another seed found a form over 0.01 J/m² lower once, by 0.02 J/m². Another orientation can change both values far more. ", "limits": "A real join is often rough, mixed or contaminated. A small repeat has no widely spaced misfit dislocations, and fixes the crystals' orientation and strain."}, "layers_in_r²SCAN": {"lower Mo": {"crystal": "bcc", "surface_cells": 21, "principal_strains_in_the_plane_percent": [0.8, -1.6], "strain_along_the_normal_percent": 0.5}, "upper Pd2Si": {"crystal": "Fe2P type", "surface_cells": 4, "principal_strains_in_the_plane_percent": [1.6, -0.8], "strain_along_the_normal_percent": -0.6, "least_angle_between_its_closest_rows_and_those_of_the_crystal_below_deg": 14}, "atoms_added_to_the_lower_and_the_upper_lead's_perfect_face": [0, 6]}, "resistance": {"by_method": {"r²SCAN": {"specific_resistance_fOhm_m2": 2.36, "conductance_per_fOhm_m2": 0.263, "perfect_crystal's_ballistic_conductance_per_fOhm_m2": {"lower Mo": 1.18, "upper Pd2Si": 0.491}, "percent_of_channels_reflected": {"lower Mo": 77.6, "upper Pd2Si": 46.5}, "percent_that_must_reflect_for_want_of_a_channel_at_the_same_wavevector_of_this_cell": {"lower Mo": 58.0, "upper Pd2Si": 0.0}, "change_in_the_resistance_on_every_other_k_point_percent": 4.6}, "PBEsol": {"specific_resistance_fOhm_m2": 2.37, "conductance_per_fOhm_m2": 0.2622, "perfect_crystal's_ballistic_conductance_per_fOhm_m2": {"lower Mo": 1.21, "upper Pd2Si": 0.486}, "percent_of_channels_reflected": {"lower Mo": 78.3, "upper Pd2Si": 46.0}, "percent_that_must_reflect_for_want_of_a_channel_at_the_same_wavevector_of_this_cell": {"lower Mo": 60.0, "upper Pd2Si": 0.0}, "change_in_the_resistance_on_every_other_k_point_percent": 4.1}, "LAK": {"specific_resistance_fOhm_m2": 2.37, "conductance_per_fOhm_m2": 0.2619, "perfect_crystal's_ballistic_conductance_per_fOhm_m2": {"lower Mo": 1.13, "upper Pd2Si": 0.496}, "percent_of_channels_reflected": {"lower Mo": 76.7, "upper Pd2Si": 47.2}, "percent_that_must_reflect_for_want_of_a_channel_at_the_same_wavevector_of_this_cell": {"lower Mo": 56.0, "upper Pd2Si": 0.0}, "change_in_the_resistance_on_every_other_k_point_percent": 4.7}}, "range_across_methods_as_percent_of_their_mean": 0.4, "what_it_adds_to_a_via_of_10_by_10_nm_in_r²SCAN_ohm": 23.6, "specific_resistance_if_the_join_scattered_every_electron_at_random_from_r²SCAN's_leads_fOhm_m2": 1.44}, "adhesion": {"lower Mo | upper Pd2Si": {"work_of_adhesion_J_m2": {"r²SCAN": 3.49, "PBEsol": 3.78, "RPBE": 2.84}, "work_functions_of_the_parted_faces_in_r²SCAN_eV": {"lower half": 4.58, "upper half": 4.62}}}, "with_copper_for_comparison": {"Cu(111) | Mo(110)": {"specific_resistance_fOhm_m2": {"r²SCAN": 1.46, "PBEsol": 1.39, "LAK": 1.53}, "work_of_adhesion_J_m2": {"r²SCAN": 3.58, "PBEsol": 3.82, "RPBE": 2.85}}, "Cu(111) | Pd3Si-terminated Pd2Si(0001)": {"specific_resistance_fOhm_m2": {"r²SCAN": 2.01, "PBEsol": 2.02, "LAK": 2.01}, "work_of_adhesion_J_m2": {"r²SCAN": 2.41, "PBEsol": 2.61, "RPBE": 1.68}}}, "bonds_and_charges_in_r²SCAN": {"lower Mo | upper Pd2Si": {"spacing_of_the_two_first_layers_A": 2.24, "their_ranges_of_heights_A": [0.34, 0.78], "pairs_of_the_two_materials": {"Mo-Si": {"shortest_A": 2.44, "within_3.07_A": {"per_nm2": 13.7, "mean_A": 2.7}}, "Mo-Pd": {"shortest_A": 2.57, "within_3.41_A": {"per_nm2": 35.6, "mean_A": 2.91}}}, "atoms_at_the_interface": {"lower Mo": {"Mo": {"atoms": 21, "mean_bader_charge_e": 0.19}}, "upper Pd2Si": {"Si": {"atoms": 6, "mean_bader_charge_e": 0.48}, "Pd": {"atoms": 16, "mean_bader_charge_e": -0.5}}}}, "the leads' deeper relaxed planes": {"lower Mo": {"Mo": {"atoms": 42, "mean_bader_charge_e": 0.02}}, "upper Pd2Si": {"Si": {"atoms": 20, "mean_bader_charge_e": 0.79}, "Pd": {"atoms": 36, "mean_bader_charge_e": -0.43}}}, "net_bader_charge_e_per_nm2": {"lower Mo": 3.2, "upper Pd2Si": -3.2}}, "notes": ["In r²SCAN, PBEsol and LAK: a crystal's potential in the slab strays from its bulk's by over 0.15 eV somewhere, so the slab may be too short."], "structure": {"about": "The relaxed slab. Its first 42 atoms and its next 52 are perfect crystal, which the lower and the upper lead continue.", "cell_A": [[12.9192, 0.0, 0.0], [6.219, 11.3205, 0.0], [0.0, 0.0, 36.0]], "atoms_A": [["Mo", 5.468, 3.234, 8.74], ["Mo", 5.718, 5.93, 8.74], ["Mo", 5.969, 8.625, 8.74], ["Mo", 0.0, 0.0, 8.74], ["Mo", 13.17, 2.695, 8.74], ["Mo", 13.42, 5.391, 8.74], ["Mo", 13.67, 8.086, 8.74], ["Mo", 13.92, 10.781, 8.74], ["Mo", 7.952, 2.156, 8.74], ["Mo", 8.202, 4.852, 8.74], ["Mo", 8.452, 7.547, 8.74], ["Mo", 8.703, 10.242, 8.74], ["Mo", 2.734, 1.617, 8.74], ["Mo", 2.984, 4.313, 8.74], ["Mo", 16.154, 7.008, 8.74], ["Mo", 16.404, 9.703, 8.74], ["Mo", 10.435, 1.078, 8.74], ["Mo", 10.686, 3.773, 8.74], ["Mo", 10.936, 6.469, 8.74], ["Mo", 11.186, 9.164, 8.74], ["Mo", 5.218, 0.539, 8.74], ["Mo", 6.835, 4.043, 6.5], ["Mo", 7.085, 6.738, 6.5], ["Mo", 7.336, 9.434, 6.5], ["Mo", 1.367, 0.809, 6.5], ["Mo", 14.537, 3.504, 6.5], ["Mo", 14.787, 6.199, 6.5], ["Mo", 15.037, 8.895, 6.5], ["Mo", 9.068, 0.27, 6.5], ["Mo", 9.319, 2.965, 6.5], ["Mo", 9.569, 5.66, 6.5], ["Mo", 9.819, 8.356, 6.5], ["Mo", 10.07, 11.051, 6.5], ["Mo", 4.101, 2.426, 6.5], ["Mo", 4.351, 5.121, 6.5], ["Mo", 4.602, 7.817, 6.5], ["Mo", 17.771, 10.512, 6.5], ["Mo", 11.802, 1.887, 6.5], ["Mo", 12.053, 4.582, 6.5], ["Mo", 12.303, 7.277, 6.5], ["Mo", 12.553, 9.973, 6.5], ["Mo", 6.585, 1.348, 6.5], ["Si", 4.93, 4.437, 25.053], ["Si", 11.389, 4.437, 25.053], ["Si", 8.039, 10.097, 25.053], ["Si", 14.499, 10.097, 25.053], ["Pd", 6.253, 2.202, 25.053], ["Pd", 12.712, 2.202, 25.053], ["Pd", 9.362, 7.862, 25.053], ["Pd", 15.822, 7.862, 25.053], ["Pd", 3.083, 0.974, 25.053], ["Pd", 9.542, 0.974, 25.053], ["Pd", 6.192, 6.634, 25.053], ["Pd", 12.652, 6.634, 25.053], ["Pd", 8.856, 4.389, 25.053], ["Pd", 15.315, 4.389, 25.053], ["Pd", 11.965, 10.049, 25.053], ["Pd", 18.425, 10.049, 25.053], ["Si", 5.014, 0.671, 26.793], ["Si", 11.473, 0.671, 26.793], ["Si", 8.123, 6.331, 26.793], ["Si", 14.583, 6.331, 26.793], ["Si", 8.191, 2.55, 26.793], ["Si", 1.732, 2.55, 26.793], ["Si", 11.301, 8.211, 26.793], ["Si", 4.841, 8.211, 26.793], ["Pd", 7.393, 0.276, 26.793], ["Pd", 0.933, 0.276, 26.793], ["Pd", 10.502, 5.936, 26.793], ["Pd", 4.043, 5.936, 26.793], ["Pd", 4.11, 2.931, 26.793], ["Pd", 10.569, 2.931, 26.793], ["Pd", 7.219, 8.592, 26.793], ["Pd", 13.679, 8.592, 26.793], ["Pd", 6.645, 4.431, 26.793], ["Pd", 13.104, 4.431, 26.793], ["Pd", 9.754, 10.091, 26.793], ["Pd", 16.214, 10.091, 26.793], ["Si", 4.93, 4.437, 28.533], ["Si", 11.389, 4.437, 28.533], ["Si", 8.039, 10.097, 28.533], ["Si", 14.499, 10.097, 28.533], ["Pd", 6.253, 2.202, 28.533], ["Pd", 12.712, 2.202, 28.533], ["Pd", 9.362, 7.862, 28.533], ["Pd", 15.822, 7.862, 28.533], ["Pd", 3.083, 0.974, 28.533], ["Pd", 9.542, 0.974, 28.533], ["Pd", 6.192, 6.634, 28.533], ["Pd", 12.652, 6.634, 28.533], ["Pd", 8.856, 4.389, 28.533], ["Pd", 15.315, 4.389, 28.533], ["Pd", 11.965, 10.049, 28.533], ["Pd", 18.425, 10.049, 28.533], ["Mo", 1.381, 0.863, 15.442], ["Mo", 14.553, 3.49, 15.462], ["Mo", 14.755, 6.156, 15.502], ["Mo", 15.038, 8.877, 15.315], ["Mo", 9.14, 0.331, 15.387], ["Mo", 9.284, 2.997, 15.355], ["Mo", 9.47, 5.663, 15.327], ["Mo", 9.847, 8.392, 15.39], ["Mo", 10.048, 11.099, 15.384], ["Mo", 4.168, 2.467, 15.624], ["Mo", 4.306, 5.167, 15.551], ["Mo", 4.597, 7.797, 15.445], ["Mo", 17.81, 10.526, 15.377], ["Mo", 11.817, 1.866, 15.374], ["Mo", 12.08, 4.549, 15.486], ["Mo", 12.252, 7.276, 15.365], ["Mo", 12.474, 9.966, 15.379], ["Mo", 6.616, 1.323, 15.607], ["Mo", 6.83, 4.031, 15.651], ["Mo", 7.059, 6.761, 15.39], ["Mo", 7.35, 9.385, 15.448], ["Mo", 2.74, 1.64, 13.236], ["Mo", 2.989, 4.306, 13.266], ["Mo", 16.163, 6.984, 13.226], ["Mo", 16.409, 9.697, 13.19], ["Mo", 10.432, 1.084, 13.175], ["Mo", 10.689, 3.78, 13.193], ["Mo", 10.938, 6.461, 13.19], ["Mo", 11.182, 9.187, 13.171], ["Mo", 5.21, 0.578, 13.251], ["Mo", 5.467, 3.238, 13.341], ["Mo", 5.723, 5.922, 13.243], ["Mo", 5.972, 8.62, 13.209], ["Mo", 0.01, -0.005, 13.207], ["Mo", 13.179, 2.697, 13.214], ["Mo", 13.43, 5.377, 13.23], ["Mo", 13.669, 8.073, 13.19], ["Mo", 13.908, 10.805, 13.234], ["Mo", 7.931, 2.178, 13.249], ["Mo", 8.176, 4.855, 13.207], ["Mo", 8.455, 7.556, 13.182], ["Mo", 8.692, 10.253, 13.211], ["Mo", 4.098, 2.435, 10.996], ["Mo", 4.355, 5.106, 11.002], ["Mo", 4.6, 7.803, 10.982], ["Mo", 17.777, 10.512, 10.966], ["Mo", 11.804, 1.886, 10.975], ["Mo", 12.06, 4.577, 10.978], ["Mo", 12.303, 7.272, 10.968], ["Mo", 12.547, 9.985, 10.984], ["Mo", 6.575, 1.362, 11.0], ["Mo", 6.828, 4.044, 10.991], ["Mo", 7.081, 6.737, 10.976], ["Mo", 7.333, 9.432, 10.97], ["Mo", 1.372, 0.814, 10.978], ["Mo", 14.54, 3.503, 10.984], ["Mo", 14.794, 6.187, 10.989], ["Mo", 15.038, 8.894, 10.976], ["Mo", 9.061, 0.276, 10.982], ["Mo", 9.312, 2.968, 10.97], ["Mo", 9.564, 5.658, 10.965], ["Mo", 9.817, 8.359, 10.975], ["Mo", 10.067, 11.066, 10.972], ["Si", 4.864, 4.257, 17.893], ["Si", 10.812, 6.116, 17.314], ["Si", 8.959, 10.009, 17.498], ["Si", 13.589, 8.306, 17.275], ["Pd", 8.551, 1.939, 17.728], ["Pd", 13.156, 2.679, 17.672], ["Pd", 8.608, 7.495, 17.616], ["Pd", 15.793, 7.425, 17.792], ["Pd", 2.82, 1.286, 17.828], ["Pd", 10.952, 0.725, 17.811], ["Pd", 5.412, 8.783, 17.774], ["Pd", 13.162, 6.047, 17.794], ["Pd", 8.802, 4.673, 17.876], ["Pd", 2.506, 4.418, 17.875], ["Pd", 14.08, 10.589, 17.509], ["Pd", 6.739, 11.033, 17.573], ["Si", 4.979, 0.737, 19.919], ["Si", 11.567, 0.621, 20.114], ["Si", 8.013, 6.327, 19.74], ["Si", 14.641, 6.206, 19.868], ["Si", 8.165, 2.55, 20.055], ["Si", 1.684, 2.607, 19.739], ["Si", 11.3, 8.209, 20.388], ["Si", 4.934, 8.1, 20.029], ["Pd", 7.352, 0.327, 19.855], ["Pd", 1.018, 0.355, 20.042], ["Pd", 10.514, 6.035, 19.727], ["Pd", 4.107, 5.878, 19.807], ["Pd", 4.009, 2.948, 19.875], ["Pd", 10.555, 2.876, 19.732], ["Pd", 7.282, 8.673, 19.742], ["Pd", 13.643, 8.496, 19.718], ["Pd", 6.624, 4.343, 19.819], ["Pd", 13.06, 4.375, 19.871], ["Pd", 9.777, 10.057, 19.786], ["Pd", 16.296, 10.02, 19.693], ["Si", 4.933, 4.428, 21.567], ["Si", 11.352, 4.434, 21.505], ["Si", 8.078, 10.038, 21.563], ["Si", 14.529, 10.062, 21.437], ["Pd", 6.196, 2.181, 21.625], ["Pd", 12.668, 2.229, 21.633], ["Pd", 9.213, 7.76, 21.577], ["Pd", 15.797, 7.841, 21.498], ["Pd", 3.243, 0.907, 21.667], ["Pd", 9.566, 0.936, 21.536], ["Pd", 6.285, 6.602, 21.535], ["Pd", 12.71, 6.581, 21.555], ["Pd", 8.874, 4.5, 21.497], ["Pd", 15.302, 4.441, 21.613], ["Pd", 11.979, 10.161, 21.584], ["Pd", 5.518, 9.976, 21.55], ["Si", 5.027, 0.664, 23.419], ["Si", 11.467, 0.675, 23.381], ["Si", 8.13, 6.315, 23.406], ["Si", 14.599, 6.322, 23.354], ["Si", 8.176, 2.546, 23.347], ["Si", 1.727, 2.552, 23.306], ["Si", 11.327, 8.19, 23.419], ["Si", 4.83, 8.216, 23.389], ["Pd", 7.432, 0.26, 23.298], ["Pd", 0.94, 0.262, 23.274], ["Pd", 10.526, 5.934, 23.297], ["Pd", 4.073, 5.956, 23.3], ["Pd", 4.098, 2.958, 23.341], ["Pd", 10.528, 2.95, 23.29], ["Pd", 7.201, 8.591, 23.338], ["Pd", 13.685, 8.601, 23.265], ["Pd", 6.655, 4.422, 23.31], ["Pd", 13.081, 4.433, 23.325], ["Pd", 9.763, 10.024, 23.322], ["Pd", 16.206, 10.08, 23.275], ["Pd", 11.284, 8.389, 17.978], ["Si", 16.309, 9.828, 17.281], ["Pd", 6.173, 6.171, 17.783], ["Si", 10.805, 3.32, 17.402], ["Pd", 11.381, 11.082, 17.701], ["Pd", 5.959, 2.25, 18.055]]}, "run_times": ["r²SCAN relaxation of a bulk crystal, in our DFT code (1 atoms): 4 s on 8 vCPUs (AMD EPYC).", "r²SCAN relaxation of a bulk crystal, in our DFT code (9 atoms): 11 s on 16 vCPUs (AMD EPYC).", "r²SCAN relaxation of the bulk crystals on their common plane lattice, in our DFT code (9 atoms): 52 s on 16 vCPUs (AMD EPYC).", "search for the stack's forms with the learned potentials PET-MAD-XS and PET-MAD, 2 runs (235 atoms): 2,841 to 2,886 s each on 16 vCPUs (AMD EPYC).", "r²SCAN relaxation of the stack, in our DFT code, 7 runs (231 to 235 atoms): 46 to 98 s each on one H100.", "r²SCAN single point of a strained bulk crystal, in our DFT code, 2 runs (1 to 9 atoms): 81 to 95 s each on 16 vCPUs (AMD EPYC, Intel Xeon).", "r²SCAN single point, in our DFT code, 2 runs (124 to 235 atoms): 56 to 124 s each on one H100.", "r²SCAN relaxation of one of the parted halves, in our DFT code (105 atoms): 652 s on 16 vCPUs (Intel Xeon).", "r²SCAN single point, in our DFT code, in which at least one calculation stopped for want of memory: 1,477 s on 16 vCPUs (Intel Xeon).", "r²SCAN single point, in our DFT code (105 atoms): 1,177 s on 32 vCPUs (AMD EPYC).", "PBEsol relaxation of a bulk crystal, in our DFT code (1 atoms): 6 s on 8 vCPUs (AMD EPYC).", "PBEsol relaxation of a bulk crystal, in our DFT code (9 atoms): 14 s on 16 vCPUs (AMD EPYC).", "PBEsol single point, in our DFT code (105 atoms): 1,009 s on 16 vCPUs (AMD EPYC).", "RPBE relaxation of a bulk crystal, in our DFT code (1 atoms): 6 s on 8 vCPUs (AMD EPYC).", "RPBE relaxation of a bulk crystal, in our DFT code (9 atoms): 60 s on 16 vCPUs (Intel Xeon).", "RPBE single point, in our DFT code, in which at least one calculation stopped for want of memory: 259 s on 16 vCPUs (AMD EPYC).", "RPBE single point, in our DFT code, 2 runs (105 to 235 atoms): 34 to 84 s each on one H100.", "r²SCAN relaxation of one of the parted halves, in our DFT code (124 atoms): 20 s on one H100.", "PBEsol single point, in our DFT code (124 atoms): 1,170 s on 32 vCPUs (Intel Xeon).", "RPBE single point, in our DFT code (124 atoms): 333 s on 32 vCPUs (AMD EPYC).", "PBEsol single point, in our DFT code (235 atoms): 72 s on one H100.", "PBEsol single point of a strained bulk crystal, in our DFT code (9 atoms): 65 s on 16 vCPUs (AMD EPYC).", "RPBE single point of a strained bulk crystal, in our DFT code (9 atoms): 111 s on 16 vCPUs (Intel Xeon 6975P-C).", "r²SCAN transmission in our DFT code (448 atoms): 308 s on one H100.", "PBEsol transmission in our DFT code (448 atoms): 229 s on one H100.", "LAK transmission in our DFT code (448 atoms): 688 s on one H100."]}